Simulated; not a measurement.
{"material": "amorphous Sb₉Se₉₁", "family": "infrared chalcogenide glasses", "design": {"base": "Se", "second": "Sb", "second_percent": 9, "third": null, "third_percent": 0, "fourth": null, "fourth_percent": 0}, "nominal_atomic_percent": {"Sb": 9.0, "Se": 91.0}, "method": "One cell of this glass. A learned potential (a NEP) made a melt of about 101 atoms at 1400 K. The DFT code then cooled it on r²SCAN+rVV10's own forces, from 1200 to 300 K at 14 K/ps under 0.3 GPa, at Γ, with large-core PAW datasets, a cutoff of 300 eV, a smearing of 0.15 eV, steps of 10 fs and a loose convergence of the electrons. It then relaxed the atoms and the volume at 0 K, with its usual datasets. One cell's values scatter about the glass's. The load was chosen to bring six trial glasses near their measured densities when a learned potential cooled them. So fast a quench leaves more disorder than a real glass has, and the composition may really crystallise or unmix. The DFT code calculated the cells in r²SCAN+rVV10 at Γ, without spin. A cell counts as relaxed if no force is over 0.15 eV/Å. A learned potential proposes how the ions follow a strain or a field, and directions in which it slides are pinned. That can leave one cell's modulus a fifth too high. The moduli are Voigt's averages, an upper bound. Neighbours are counted within 0.4 Å of the sum of their covalent radii but not across four-membered rings, and their means are over the atoms. The mean bond length averages each kind of bond's median. The formation energy is from the elements' crystals, in the same build and at the same cutoff but on their own k-meshes, with no correction. The electrons' responses are plain r²SCAN's. ε∞ and the Born charges are by perturbation theory, on a shifted 2×2×2 mesh. The spectrum is the DFT code's, of independent electrons on a 2×2×2 mesh, with the empty bands raised by HSE06's shift. Tauc's line is fitted where α is 100,000 to 400,000 per cm. The index is at 1550 nm, from that spectrum alone. The index leaves out the defects' absorption, below the Tauc gap or under 0.25 eV in r²SCAN. From that cut up to the foot of the range of Tauc's fit, or to 0.2 eV above the cut if that is higher, ε₂ is capped by a curve of Tauc's form, (1 − cut/E)², which is scaled to meet the spectrum there, so that ε₂ falls to zero with no step. That shape is a choice. The cut, and the share of ε₂ that the cap keeps, are the whole glass's. A nearly gapless cell's index can be a fifth from the others'.", "check_against_measurements": "None of these values has been checked against measurements.", "atoms_in_the_cell": {"Sb": 10, "Se": 93}, "density_g_per_cm3": 4.371, "youngs_modulus_gpa": null, "mean_coordination": 2.117, "mean_bond_length_angstrom": 2.428, "formation_energy_ev_per_atom": 0.024, "static_dielectric_constant": 9.253, "refractive_index": 2.657, "tauc_gap_ev": 1.519, "bulk_modulus_gpa": null, "shear_modulus_gpa": null, "electronic_dielectric_constant": 7.49, "hse06_gap_between_levels_at_gamma_ev": 1.02, "failures": [], "structure_relaxed_by_dft": {"cubic_cell_side_angstrom": 14.816, "positions_angstrom": {"Sb": [[14.092, 6.942, 7.782], [14.556, 1.863, 2.712], [7.61, 1.482, 7.203], [11.511, 9.819, 6.408], [6.631, 9.514, 12.682], [8.693, 6.472, 13.767], [4.724, 9.556, 9.269], [13.487, 12.665, 11.602], [12.85, 13.39, 5.341], [11.67, 5.659, 2.626]], "Se": [[5.892, 4.078, 3.658], [2.58, 13.772, 10.2], [2.519, 4.753, 4.272], [1.82, 6.721, 3.187], [3.534, 5.741, 7.476], [9.235, 13.736, 9.345], [1.615, 11.949, 13.89], [6.191, 2.297, 14.565], [13.532, 5.972, 13.217], [14.591, 7.253, 11.57], [5.869, 13.305, 4.145], [9.336, 2.785, 3.731], [0.516, 2.061, 10.977], [13.048, 7.685, 1.679], [4.576, 11.939, 8.214], [0.494, 8.807, 6.416], [11.999, 8.309, 8.484], [8.982, 14.104, 2.114], [1.961, 7.454, 12.469], [11.967, 3.067, 11.722], [9.882, 4.589, 9.184], [3.757, 3.983, 10.913], [12.417, 14.449, 10.087], [1.591, 4.726, 6.413], [8.032, 8.753, 10.544], [10.489, 10.128, 0.924], [5.099, 7.454, 12.789], [4.252, 10.148, 0.649], [8.14, 5.029, 10.799], [8.542, 7.015, 1.54], [14.482, 0.533, 7.748], [3.326, 8.406, 3.806], [14.484, 11.133, 3.947], [8.306, 5.386, 6.032], [11.892, 14.49, 12.443], [2.261, 1.185, 2.719], [13.456, 2.588, 7.54], [9.049, 1.265, 9.363], [7.789, 9.357, 7.128], [12.36, 6.004, 6.089], [7.711, 3.751, 2.24], [2.155, 8.97, 8.935], [3.224, 0.03, 6.463], [13.796, 0.602, 0.549], [0.08, 4.035, 1.344], [6.273, 5.528, 13.558], [1.546, 12.856, 1.251], [4.96, 8.424, 2.1], [1.414, 8.256, 14.607], [11.334, 11.852, 3.832], [9.856, 11.154, 12.163], [12.214, 7.635, 14.31], [11.97, 10.517, 11.427], [0.14, 10.137, 14.08], [9.627, 4.137, 14.51], [10.125, 11.957, 14.365], [1.803, 3.61, 12.143], [5.175, 14.275, 12.57], [3.379, 11.402, 6.265], [7.212, 12.796, 10.028], [9.424, 10.983, 7.483], [6.521, 6.095, 4.673], [10.025, 8.134, 4.774], [10.906, 0.141, 6.317], [13.564, 4.995, 4.279], [0.985, 12.529, 8.952], [7.229, 13.172, 12.368], [7.116, 4.015, 7.535], [8.007, 9.303, 4.773], [9.83, 2.788, 12.567], [5.132, 11.166, 4.727], [12.589, 4.046, 0.772], [2.695, 1.424, 0.411], [3.889, 2.172, 7.318], [11.715, 5.122, 10.513], [4.513, 10.584, 11.597], [1.064, 0.318, 5.752], [4.123, 3.265, 0.322], [11.919, 2.134, 5.732], [5.823, 1.694, 12.322], [5.797, 11.929, 0.777], [12.847, 11.874, 7.423], [3.097, 5.948, 9.73], [5.504, 1.286, 8.746], [0.912, 10.518, 10.177], [8.272, 9.332, 1.359], [1.28, 0.003, 11.862], [4.835, 13.632, 2.065], [14.07, 13.292, 1.514], [9.119, 12.675, 3.983], [10.358, 1.174, 2.356], [6.964, 6.796, 9.81], [13.721, 9.099, 4.665]]}}, "notes_on_the_results": {"why_null": "Values of youngs_modulus_gpa, bulk_modulus_gpa and shear_modulus_gpa that aren't known to be sound are left out."}, "run_times": ["melt and quench on a learned NEP in LAMMPS, and an anneal on PET-MAD-S 1.6, of which only 4 hot melts are used here, 6 runs (97 to 104 atoms): 864 to 1,100 s each on 4 vCPUs (AMD EPYC, Intel Xeon).", "r²SCAN+rVV10 dynamics in the DFT code, for one of a quench's four stages, 16 runs (98 to 104 atoms): 163 to 216 s each on one H100.", "r²SCAN+rVV10 relaxation, 4 runs (98 to 104 atoms): 217 to 299 s each on 8 vCPUs (AMD EPYC, Intel Xeon).", "r²SCAN optical spectrum and HSE06 levels in the DFT code, 4 runs (98 to 104 atoms): 123 to 284 s each on 16 vCPUs (AMD EPYC, Intel Xeon).", "r²SCAN+rVV10 elastic constants in the DFT code, with the ions' moves proposed by the learned potential PET-MAD-S 1.6, 4 runs (98 to 104 atoms): 201 to 417 s each on 16 vCPUs (AMD EPYC, Intel Xeon).", "r²SCAN response to a field in the DFT code, 4 runs (98 to 104 atoms): 20 to 28 s each on one H100.", "r²SCAN+rVV10 force constants in the DFT code, along moves proposed by the learned potential PET-MAD-S 1.6, 4 runs (98 to 104 atoms): 130 to 321 s each on 16 vCPUs (AMD EPYC, Intel Xeon)."]}